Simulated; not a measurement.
{"formula": "Ni11As8", "space_group": "P4_12_12", "property": "plasma frequency and Fermi velocity", "method": {"name": "r²SCAN", "program": "The DFT code and BoltzTraP2 26.3.1", "known_error": "In our tests on 28 metals, its plasma frequencies missed the measured ones by 13% in the median and were mostly too high, most of all in the magnets Fe and FeSn, at 1.7 and 2.6 times the measured."}, "notes": ["BoltzTraP2 interpolated the bands from 1045 irreducible k-points. The sums over the Fermi surface are at 300 K, without spin–orbit coupling. The plasma frequency is Drude's, unscreened. All electrons are taken to have one mean free path λ, which isn't calculated. Correlations that make electrons heavier are left out."], "values": {"plasma_frequency_eV": 1.85, "rms_fermi_velocity_1e5_m_per_s": 1.88, "resistivity_times_mean_free_path_1e-16_ohm_m2": 29.4, "lowest_plasma_frequency_eV": 1.06, "highest_plasma_frequency_eV": 2.14, "resistivity_times_mean_free_path_along_best_axis_1e-16_ohm_m2": 22.8, "resistivity_times_mean_free_path_along_worst_axis_1e-16_ohm_m2": 70.8}, "structure": {"cell": {"a": 6.822, "c": 21.788}, "sites": [["Ni", "4a", 0.1231, 0.1231, 0], ["Ni", "8b", 0.0631, 0.123, 0.3278], ["Ni", "8b", 0.0704, 0.6269, 0.3279], ["Ni", "8b", 0.1238, 0.6267, 0.9818], ["Ni", "8b", 0.1269, 0.8191, 0.0784], ["Ni", "8b", 0.1232, 0.6893, 0.672], ["As", "4a", 0.3784, 0.3784, 0], ["As", "4a", 0.8705, 0.8705, 0], ["As", "8b", 0.1237, 0.6258, 0.8749], ["As", "8b", 0.1241, 0.1243, 0.1218], ["As", "8b", 0.1217, 0.3706, 0.2501]], "relaxed_in": "r²SCAN", "starting_structure": "a measured one from the Crystallography Open Database"}, "ground_state": {"method": "r²SCAN", "program": "dft", "energy_above_hull_meV_per_atom": 0, "magnetic_order": "none"}, "notes_on_the_results": {"notes": ["The plasma frequency is 2.14 eV in the ab plane and 1.06 along c, with a root mean square of 1.85. On their own k-mesh, these sums have 0.50 states per eV and atom at the Fermi level.", "The resistivity times λ is 22.8 × 10⁻¹⁶ Ω m² in the ab plane and 70.8 along c, with a harmonic mean of 29.4."]}, "run_times": {"this_property": ["r²SCAN single point with band energies, 23 runs (76 atoms, 50 k-points): from 3.5 min (bands at 18 k-points) to 29 min (bands at 160 k-points) on 16 vCPUs, summing to 5.1 h.", "BoltzTraP2, band interpolation and Boltzmann transport, 6 runs (76 atoms): from 2 s (24 bands, 18 irreducible k-points) to 12 s (26 bands, 1,045 irreducible k-points) on 4 vCPUs, summing to 27 s.", "Together these used 82 vCPU-hours."]}}